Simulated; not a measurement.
{"formula": "K2Cu(SeO3)2", "space_group": "C2/m", "property": "relaxed structure and formation energy", "method": {"name": "r²SCAN", "program": "dft", "known_error": "On oxides and halides in our tests, it missed measured formation enthalpies by 0.07 eV per atom and volumes by 1% on average. Its competing phases and elements may have used any of our builds. Put on one zero, their energies agreed within 0.13 meV per atom in nine of ten, but about one magnetic run in fifty ended in another state."}, "notes": ["A learned potential took the relaxation's first steps, and DFT finished it. No distortion of lower symmetry was looked for, except any that an order of spins or orbitals brings, so the crystal may be unstable against one.", "The hull is built from a list of measured and predicted phases of these elements, in the same method. Most of those were relaxed by a learned potential and then loosely by DFT, which in a few left the potential's cell as it was.", "In our tests the cohesive energies of 22 transition metals missed by 0.4 eV per atom on average, and a compound carries its elements' errors in proportion.", "A label such as O1 counts that element's sites, in the structure's order.", "The formation energy is relative to bcc K, fcc Cu, trigonal Se and O₂ molecules.", "r²SCAN binds monovalent Cu in oxides too weakly against divalent Cu and the metal, by about 0.1 eV for each Cu atom in our test against measurement. So it makes Cu₂O unstable against CuO and Cu, though the real one is stable.", "Its gap is called direct or indirect in the zone of the magnetic cell, which is twice as large as the crystal's primitive cell and folds its bands.", "r²SCAN can choose the wrong magnetic order, or give one to a crystal that really has none."], "caution": "Some of these results are doubtful; see the notes after them.", "values": {"formation_energy_eV_per_atom": -1.263, "energy_above_hull_meV_per_atom": 0, "cohesive_energy_eV_per_atom": 3.78, "band_gap_eV": 1.78, "gap_is_direct": false, "least_direct_gap_eV": 1.85, "density_g_per_cm3": 3.94, "volume_Å3_per_atom": 15.15, "magnetic_order": "antiferromagnetic", "kind_of_order_is_decided_in_this_method": true, "net_moment_μB_per_formula_unit": 0.0, "dimensions_of_bonding": 3, "is_polar": false, "nearest_neighbours_Å": {"Se–O": 1.67, "Cu–O": 1.98, "K–O": 2.71}, "neighbours": {"K": "9 O at 2.71 to 3.21 Å, 1 Se at 3.34 Å and 3 K (2 at 3.35 and 1 at 3.40 Å) [2 more Se at 3.61 Å]", "Cu": "6 O (4 at 1.98 and 2 at 2.70 Å) [CuO₄ square, angles 85 to 95°]", "Se": "3 O (1 at 1.67 and 2 at 1.72 Å) and 1 K at 3.34 Å", "O1": "1 Se at 1.67 Å, 1 Cu at 2.70 Å and 3 K (1 at 2.71 and 2 at 2.83 Å)", "O2": "1 Se at 1.72 Å, 1 Cu at 1.98 Å (Se–O–Cu 118°) and 3 K (1 at 2.79, 1 at 3.05 and 1 at 3.21 Å)"}, "shortest_distances_of_other_pairs_Å": {"K–Cu": 3.61}, "lowest_mixture_of_other_formulas": [{"formula": "K2Se2O5", "space_group": "Pbca", "share_of_atoms": 0.818, "formation_energy_eV_per_atom": -1.367, "structure_is_from": "the Materials Project"}, {"formula": "CuO", "space_group": "C2/c", "share_of_atoms": 0.182, "formation_energy_eV_per_atom": -0.771, "structure_is_from": "the Materials Project"}], "energy_above_that_mixture_meV_per_atom": -5}, "structure": {"cell": {"a": 10.027, "b": 5.349, "c": 6.844, "beta": 114.72}, "sites": [["K", "4i", 0.1849, 0, 0.5799], ["Cu", "2a", 0, 0, 0], ["Se", "4i", 0.3772, 0, 0.1138], ["O", "4i", 0.2877, 0, 0.2717], ["O", "8j", -0.0049, 0.2501, 0.2092]], "relaxed_in": "r²SCAN", "before_relaxation": {"source": "a guess, made by putting other elements into another crystal's structure, and relaxing or resizing it with learned potentials", "space_group": "C2/m", "cell": {"a": 10.076, "b": 5.341, "c": 6.931, "beta": 115.53}, "sites": [["K", "4i", 0.1882, 0, 0.5811], ["Cu", "2a", 0, 0, 0], ["Se", "4i", 0.3822, 0, 0.1205], ["O", "4i", 0.3002, 0, 0.2843], ["O", "8j", 0.0027, 0.2507, 0.2094]]}}, "notes_on_the_results": {"notes": ["Through its 6 O, Cu shares corners with 6 Se. Through its 3 O, Se shares corners with 3 Cu. That count leaves out K.", "Another structure of this formula, one built by analogy with a form of K₂CoSe₂O₆, in space group P-1, is level with the crystal, and has nearly the same volume.", "Without a U, the gap in r²SCAN of a compound with moments on an open d shell can be several times too narrow."]}, "run_times": {"relaxation_and_ground_state": ["The learned potential PET-MAD, first guess at the structure, which DFT may not use (11 atoms): 9 s on 4 vCPUs (AMD EPYC).", "r²SCAN single point, 9 runs: from 7 s (11 atoms, 45 k-points, light settings) to 24 s (22 atoms, 24 k-points, spin-polarised, light settings) on 4 vCPUs (Intel Xeon), summing to 2.3 min.", "r²SCAN single point, 5 runs (spin-polarised): from 8 s (22 atoms, 24 k-points, light settings) to 30 s (22 atoms, 120 k-points) on 16 vCPUs (Intel Xeon), summing to 77 s.", "r²SCAN relaxation (11 atoms, 60 k-points, spin-polarised, 7 steps): 13 s on 16 vCPUs (Intel Xeon).", "r²SCAN single point with band energies, 2 runs (22 atoms, 120 k-points, spin-polarised): 55 s (bands at 82 k-points) and 64 s (bands at 113 k-points) on 16 vCPUs (Intel Xeon).", "Together these used 66 vCPU-minutes."]}}